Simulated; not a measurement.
{"formula": "AgMgGaTe3", "space_group": "Cm", "property": "effective masses", "method": {"name": "r²SCAN+rVV10 without spin–orbit coupling or phonons, as the bare bands' conductivity masses, averaged over each edge's carriers at 300 K", "program": "The DFT code and BoltzTraP2 26.3.1", "known_error": "In our tests against HSE06 with spin–orbit coupling, r²SCAN's mean masses were 8% off for the electrons of 12 semiconductors and 13% off for the holes of nine, which were mostly too light."}, "notes": ["A carrier's mass is the harmonic mean over directions.", "The distance to the next band is the least at one k-point, among the states within 0.1 eV of the edge.", "Spin–orbit coupling on its heavy atoms can change the masses markedly.", "Coordinates of k are in the reciprocal axes of the conventional cell.", "The remaining notes are on the crystal's structure and ground state.", "r²SCAN+rVV10 puts Cu's and Ag's filled d levels too high, so such a compound's gap is typically 0.6 to 1.1 eV too narrow, and can close."], "caution": "Some of these results are doubtful; see the notes after them.", "structure": {"cell": {"a": 14.784, "b": 4.408, "c": 6.409, "beta": 115.9}, "sites": [["Ag", "2a", 0, 0, 0], ["Mg", "2a", 0.328, 0, 0.3292], ["Ga", "2a", 0.6594, 0, 0.6423], ["Te", "2a", 0.1619, 0, 0.8896], ["Te", "2a", 0.4988, 0, 0.2574], ["Te", "2a", 0.8239, 0, 0.5852]], "relaxed_in": "r²SCAN+rVV10", "starting_structure": "a calculated one, made by putting other elements into a structure from the Materials Project or the Crystallography Open Database and relaxing it with the learned potential PET-OMat"}, "values": {"electron_mass_mₑ": 0.21, "electron_masses_by_direction_mₑ": {"along b": 0.13, "at 5° from the normal to the ab plane": 0.28, "at 5° from a": 0.38}, "electron_density_of_states_mass_mₑ": 0.29, "effective_density_of_conduction_states_at_300_K_per_cm3": 3.9e+18, "conduction_bottom_at": "Γ", "distance_to_the_next_conduction_band_eV": 1.66, "hole_mass_mₑ": 0.54, "hole_masses_by_direction_mₑ": {"along b": 0.21, "at 3° from c": 1.4, "at 3° from the normal to the bc plane": 12}, "hole_density_of_states_mass_mₑ": 1.5, "effective_density_of_valence_states_at_300_K_per_cm3": 4.8e+19, "valence_top_at": "zone-boundary point k = (1, 0, 0)", "distance_to_the_next_valence_band_eV": 0.44}, "ground_state": {"method": "r²SCAN+rVV10", "program": "dft", "energy_above_hull_meV_per_atom": 31, "magnetic_order": "none"}, "notes_on_the_results": {"notes": ["With spin–orbit coupling the valence top is at Γ, so the holes' masses may differ from these."]}, "run_times": {"this_property": ["r²SCAN+rVV10 single point with band energies, 5 runs (6 atoms, 135 k-points): from 10 s (bands at 94 k-points) to 16 s (bands at 320 k-points) on 16 vCPUs (AMD EPYC), summing to 63 s.", "BoltzTraP2, band interpolation and Boltzmann transport (6 atoms, 2 bands, 543 irreducible k-points): 5 s on 4 vCPUs (Intel Xeon).", "Together these used 17 vCPU-minutes."]}}